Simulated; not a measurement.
{"formula": "Hf4N", "space_group": "Pm-3m", "property": "surface energy and work function", "of": {"face": "(1 1 0)", "termination": "half a plane of Hf, with Hf2N at 1.59 Å beneath it as cut"}, "method": {"name": "r²SCAN on a slab", "program": "dft", "known_error": "In our r²SCAN tests, work functions were 0.2 eV too low on average and up to 0.7 (37 faces of 16 crystals), and five elements' mean surface energies within 21% of measurement; compounds' are untested."}, "notes": ["The surface stress is rough: in our test on one face of a metal, it went from 0.8 to 1.9 N/m with the mesh and the thickness.", "The cut leaves half of one plane on each side, and a face that ends in a whole plane can have very different values.", "The cut breaks 42.0 Hf–Hf (3.18 Å) and 7.0 Hf–N (2.25 Å) bonds per nm², for the two new faces together.", "The slab is bare and stoichiometric. A learned potential (PET-OMat) chose its cut and starting positions, from which r²SCAN relaxed it. A reconstruction may have been missed, and no other thickness was tried.", "The values leave out spin–orbit coupling."], "values": {"surface_energy_J_per_m2": 2.34, "work_function_eV": 3.54, "tensile_surface_stress_averaged_over_directions_N_per_m": 1.3, "outer_atoms_move_out_from_slab_middle_A": {"Hf": -0.17}}, "structure": {"cell": {"a": 4.494}, "sites": [["Hf", "1a", 0, 0, 0], ["Hf", "3c", 0, 0.5, 0.5], ["N", "1b", 0.5, 0.5, 0.5]], "relaxed_in": "r²SCAN", "starting_structure": "a calculated one from the Alexandria database", "slab": {"atoms": 50, "thickness_A": 15.9, "surface_cell": {"a": 6.36, "b": 8.99, "gamma": 90.0}}}, "ground_state": {"method": "r²SCAN", "program": "dft", "energy_above_hull_meV_per_atom": 82, "magnetic_order": "none"}, "notes_on_the_results": {"notes": ["Another cut of this face gives 2.42 J/m², as the mean of its two sides.", "Another cut of this face gives 2.33 J/m²."]}, "run_times": {"this_property": ["The learned potential PET-OMat, first guess at the structure, which DFT may not use (5 atoms): 11 s on 4 vCPUs (AMD EPYC).", "The learned potential PET-OMat, screening and relaxations of candidate slabs, 3 runs (at most 112 atoms): from 30 s (1 face) to 2.3 min (7 faces) on 16 vCPUs, summing to 3.6 min.", "r²SCAN relaxation in a fixed cell (15 atoms, 81 k-points, cell with vacuum, 5 steps): 3.1 min on 4 vCPUs (AMD EPYC 7R43).", "r²SCAN relaxation in a fixed cell (60 atoms, 24 k-points, cell with vacuum, 8 steps): 9 s on one H100 GPU.", "r²SCAN single point, 3 runs: from 12 s (5 atoms, 2,535 k-points) to 2.4 min (10 atoms, 1,125 k-points) on 4 vCPUs, summing to 3.4 min.", "r²SCAN single point (60 atoms, 45 k-points, cell with vacuum): 1.9 min on 16 vCPUs (AMD EPYC).", "r²SCAN relaxation in a fixed cell, 4 runs (cell with vacuum): from 53 s (30 atoms, 36 k-points, 9 steps) to 4.7 min (50 atoms, 30 k-points, 6 steps) on 16 vCPUs, summing to 8.9 min.", "r²SCAN single point, 4 runs: from 44 s (10 atoms, 1,323 k-points) to 4.3 min (50 atoms, 63 k-points, cell with vacuum) on 16 vCPUs (Intel Xeon), summing to 9.6 min.", "r²SCAN single point, 3 runs: from 40 s (5 atoms, 2,025 k-points) to 94 s (30 atoms, 81 k-points, cell with vacuum) on 4 vCPUs, summing to 3.7 min.", "Together these used 7.1 vCPU-hours and 9 s of an H100.", "These runs were for 6 cuts of its faces together."]}}